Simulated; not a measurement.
{"formula": "PtN2", "space_group": "Pa-3", "property": "point defect", "of": {"defect": "S on N's site"}, "method": {"name": "HSE06 supercell at one k-point, with the atoms held where r²SCAN left them after a search in PBEsol, and corrected for its size", "program": "VASP 6.6.1, with our DFT code for the band gap and the permittivities, our DFT code for the step to the valence-band top, and pydefect 0.10.1 for the correction", "known_error": "Twenty donors' levels were 0.13 eV from measured ones on average, but the eight deeper than 0.1 eV were 0.3 off and the worst 1.2. Any check of this hybrid's levels against measurement, here or in the notes, used r²SCAN's step from the supercell's highest filled level to the valence-band top. None was repeated with the hybrid's own step, which is used here. That step is calculated in our DFT code, and is taken to be the same in VASP."}, "notes": ["Charges from +1 to −1 were calculated, in a supercell of 96 atoms whose images lie 9.6 Å apart. There, at one mean-value k-point, away from Γ, VASP relaxed nine defect structures with PBEsol, and then, with r²SCAN, the best at each charge that the defect held. A relaxation stops, often at its first step in the second functional, once it is predicted to gain under 4 meV more in the first or 8 meV in the second, and that gain is counted. One that runs out of steps may have up to 50 meV left. The size correction (after Kumagai and Oba) uses a static permittivity of 19.2.", "Only the nearest neighbours are listed, so longer bonds may be left out.", "In such a compound of Pt, HSE06's gap may be too wide as well as too narrow, and the levels' depths err with it.", "The remaining notes are on the crystal's structure and ground state.", "The gap in r²SCAN is typically 20 to 30% too narrow, by our tests."], "caution": "Some of these results are doubtful; see the notes after them.", "values": {"host_band_gap_eV": 2.45, "stable_charges": [1, 0], "further_charges_may_be_stable": true, "transition_levels": [{"charges": "+1/0", "above_valence_band_eV": null, "below_conduction_band_eV": null}]}, "structure": {"cell": {"a": 4.82}, "sites": [["Pt", "4a", 0, 0, 0], ["N", "8c", 0.4151, 0.4151, 0.4151]], "relaxed_in": "r²SCAN", "starting_structure": "a calculated one from the Open Quantum Materials Database"}, "ground_state": {"method": "r²SCAN", "program": "our DFT code", "energy_above_hull_meV_per_atom": 359, "magnetic_order": "none"}, "notes_on_the_results": {"notes": ["VASP then ran HSE06 on two of the defect's structures and on the perfect cell, with the atoms held. Those are the states that were stable in r²SCAN or might become so, and the hybrid hasn't tested any other charge. The valence-band top is the perfect cell's highest level, moved by HSE06's own step from its k-point to the true top, and the gap of 2.4 eV is HSE06's by our DFT code. These values leave out spin–orbit coupling, which narrows the ground state's gap by 0.02 eV. The step from the perfect cell's highest filled level to the valence-band top is 0.53 eV, by two HSE06 runs in our DFT code on r²SCAN's structures: the perfect supercell at its one k-point, and the crystal's own cell on a k-mesh. Having only one k-point shifts that level, usually downwards through the exact exchange, and counting the step from it cancels that error.", "A carrier is widely spread in the hybrid. In so small a cell its exchange with itself and the size correction then make its level too deep, so that isn't settled.", "As the Fermi level rises through the gap, the defect's charge goes from +1 to 0. (+1/0) isn't settled, and came out 2.18 eV above the valence-band top and 0.27 eV below the conduction-band bottom. No negative state was found to be stable in the gap.", "Counting from the valence-band top, the study from r²SCAN's energies, in the same gap, has (+1/0) at 2.33 eV. That study's figures are by VASP.", "At a charge of +1, it has 1 N at 1.62 Å, where N had 1 N at 1.42 Å. At a charge of 0, with one unpaired electron and 35% of the atoms' spin on four Pt, it has 1 N at 1.62 Å, where N had 1 N at 1.42 Å.", "At a charge of 0 a carrier has a wide orbital, which in so small a cell gains up to 0.15 eV too much by exchange with itself, so it may be bound that much less.", "This method has missed carriers that trap themselves on low-spin Co in its oxides, so it may miss one on Pt here, and a level near a band edge may in truth be deeper. At a charge of −1 the extra electrons spread widely from each of the search's usual starting structures that settled in PBEsol, whose conduction band lies too low. So three distorted starting structures were relaxed again at a k-point where that band lies 0.37 eV higher. None gave a settled structure with those electrons localised in the gap. A DX centre isn't ruled out.", "The remaining notes are on the crystal's structure and ground state.", "Learned potentials relaxed some other structures of this formula and put them higher, and DFT didn't calculate them, so one may still be lower."]}, "run_times": {"this_property": ["Our DFT code, r²SCAN single point (12 atoms, 5×5×5 k-mesh): 3 s on 4 vCPUs (AMD EPYC 9R45).", "Our DFT code, HSE06 single point with band energies (12 atoms, 5×5×5 k-mesh, bands at 2 k-points): 32 s on 16 vCPUs (AMD EPYC).", "Our DFT code, r²SCAN single point with band energies (12 atoms, 250 k-points, bands at 4 k-points): 4 s on 4 vCPUs (AMD EPYC 9R45).", "Our DFT code, r²SCAN DFPT Γ-point phonons, permittivity and Born charges with their ground state (12 atoms, 128 k-points, 432-point k-mesh for the density and further k-points of its own for the field's response): 42 s on 4 vCPUs (AMD EPYC 9R45).", "pydefect, finite-size charge corrections, 9 runs: 3 s each on 4 vCPUs (AMD EPYC), summing to 27 s.", "Our DFT code, HSE06 single point of the perfect supercell for the step to the valence-band top (96 atoms, 1 k-point): 70 s on 16 vCPUs (Intel Xeon).", "Our DFT code, HSE06 single point with band edges for the step to the valence-band top (12 atoms, 125 k-points): 67 s on 16 vCPUs (Intel Xeon).", "Its runs, timed or not, include those on the perfect crystal, and the semilocal search for the defect's structures."]}}